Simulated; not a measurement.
{"material": "amorphous Zn₀.₉Ta₀.₁O₁.₁₅ on 4H-SiC", "family": "amorphous insulators on GaN and silicon carbide", "design": {"channel": "4H-SiC", "host": "Zn", "guest": "Ta", "share": 0.1, "nitrogen": 0}, "what": "one periodic stack of amorphous Zn₀.₉Ta₀.₁O₁.₁₅ and 4H-SiC(0001), with two interfaces", "formula": "Ta6Zn51C120H24O78Si120", "method": "Quenched from the melt with the learned potential PET-MAD, and partly relaxed in r²SCAN with the channel's inner planes held. The barriers use this stack's line-up, HSE06 edges for the channel, and dielectric-dependent PBE0 edges for the vibrating glass. The channel is two mirrored halves, whose backs are capped with hydrogen and face each other across a gap.", "check_against_measurements": {"summary": "Barriers for holes were compared with 18 photoemission values from three groups, mostly of simple oxides on GaN. A change of insulator within one group's values was 0.63 eV off, against 1.03 eV for predicting no change, but among the metal oxides alone it was hardly better than predicting no change. Barriers for electrons failed the same check (1.6 eV off, no better than no change), and oxynitrides, the interface's own dipole and the other properties are unchecked.", "properties": {"barrier for holes": {"bar": "missed, with an error in a change of 0.63 eV, where 0.5 was allowed and predicting no change gives 1.03", "least_change_taken_as_resolved": "0.65 eV"}}, "failed": {"barrier for electrons": "an error in a change of 1.63 eV, against a bar of 0.50 and 1.60 for predicting no change"}}, "known_limit": "Against 12 measured cases on GaN and SiC, ten of this method's conduction edges were within about 0.8 eV, as often high as low. MgO's was about 3 eV too low, and that of an oxide of Al and Ti 1.5 eV too high. So a change in the barrier for electrons between insulators was no better than predicting none.", "caveats": ["By our own rule, a cell is partly crystallised if its cations' strongest Bragg peak is over half a perfect crystal's. Glassy ones have 0.15 to 0.4 of it, and some lie between.", "The hybrid's gaps of these glasses can miss those of real films by about 2 eV either way. Silica's is 9.9 eV against a measured 8.9 (Afanas'ev and Stesmans, 2000), and MgO's barriers on GaN are 2.3 eV for holes and 0.1 for electrons, against a measured 1.2 and 2.8 (Supardan and colleagues, 2019)."], "quench_ps": 14.7, "partly_crystallised": false, "strongest_bragg_peak_of_the_cations": 0.455, "barriers_ev": {"electrons": -1.057, "holes": 1.481}, "r2scan_gap_at_one_k_point_ev": 1.972, "largest_force_left_ev_angstrom": 0.076, "structure_from_learned_potential": {"lattice_angstrom": [[9.228, 5.328, 0.0], [-9.228, 5.328, 0.0], [0.0, 0.0, 45.745]], "sites_fractional": [["Si", 0.0004, 0.5015, 0.5986], ["Si", 0.167, 0.8332, 0.5987], ["Si", 0.0013, 1.0, 0.5996], ["Si", 0.1684, 0.3346, 0.5996], ["Si", 0.3338, 0.6664, 0.5991], ["Si", 0.3355, 0.1667, 0.5984], ["Si", 0.5003, 0.502, 0.6002], ["Si", 0.6706, 0.8361, 0.5991], ["Si", 0.5035, 0.9999, 0.599], ["Si", 0.6672, 0.3327, 0.5999], ["Si", 0.8363, 0.6684, 0.5983], ["Si", 0.8355, 0.169, 0.6006], ["C", 0.1675, 0.6671, 0.5852], ["C", 0.3351, 0.9995, 0.5855], ["C", 0.1677, 0.1673, 0.5859], ["C", 0.3339, 0.5001, 0.5855], ["C", 0.5016, 0.8326, 0.5855], ["C", 0.5015, 0.3355, 0.586], ["C", 0.6678, 0.6672, 0.5859], ["C", 0.8363, 0.003, 0.5858], ["C", 0.6691, 0.1673, 0.5856], ["C", 0.8335, 0.4999, 0.5854], ["C", 0.002, 0.8353, 0.5849], ["C", 0.0016, 0.3348, 0.586], ["Si", 0.1667, 0.6666, 0.544], ["Si", 0.3336, 0.9998, 0.5441], ["Si", 0.1666, 0.1668, 0.5443], ["Si", 0.3333, 0.4998, 0.5442], ["Si", 0.5003, 0.8332, 0.5442], ["Si", 0.5003, 0.334, 0.5444], ["Si", 0.6665, 0.6665, 0.5443], ["Si", 0.8338, 0.0007, 0.5444], ["Si", 0.6672, 0.1667, 0.5443], ["Si", 0.8331, 0.4997, 0.5441], ["Si", 0.0003, 0.8339, 0.5439], ["Si", 0.0001, 0.3334, 0.5444], ["C", 0.1667, 0.5, 0.5304], ["C", 0.3333, 0.8333, 0.5304], ["C", 0.1667, 1.0, 0.5304], ["C", 0.3333, 0.3333, 0.5304], ["C", 0.5, 0.6667, 0.5304], ["C", 0.5, 0.1667, 0.5304], ["C", 0.6667, 0.5, 0.5304], ["C", 0.8333, 0.8333, 0.5304], ["C", 0.6667, 1.0, 0.5304], ["C", 0.8333, 0.3333, 0.5304], ["C", 0.0, 0.6667, 0.5304], ["C", 0.0, 0.1667, 0.5304], ["Si", 0.1667, 0.5, 0.489], ["Si", 0.3333, 0.8333, 0.489], ["Si", 0.1667, 1.0, 0.489], ["Si", 0.3333, 0.3333, 0.489], ["Si", 0.5, 0.6667, 0.489], ["Si", 0.5, 0.1667, 0.489], ["Si", 0.6667, 0.5, 0.489], ["Si", 0.8333, 0.8333, 0.489], ["Si", 0.6667, 1.0, 0.489], ["Si", 0.8333, 0.3333, 0.489], ["Si", 0.0, 0.6667, 0.489], ["Si", 0.0, 0.1667, 0.489], ["C", 0.1667, 0.6667, 0.4752], ["C", 0.3333, 0.0, 0.4752], ["C", 0.1667, 0.1667, 0.4752], ["C", 0.3333, 0.5, 0.4752], ["C", 0.5, 0.8333, 0.4752], ["C", 0.5, 0.3333, 0.4752], ["C", 0.6667, 0.6667, 0.4752], ["C", 0.8333, 0.0, 0.4752], ["C", 0.6667, 0.1667, 0.4752], ["C", 0.8333, 0.5, 0.4752], ["C", 0.0, 0.8333, 0.4752], ["C", 0.0, 0.3333, 0.4752], ["Si", 0.1667, 0.6667, 0.4339], ["Si", 0.3333, 0.0, 0.4339], ["Si", 0.1667, 0.1667, 0.4339], ["Si", 0.3333, 0.5, 0.4339], ["Si", 0.5, 0.8333, 0.4339], ["Si", 0.5, 0.3333, 0.4339], ["Si", 0.6667, 0.6667, 0.4339], ["Si", 0.8333, 0.0, 0.4339], ["Si", 0.6667, 0.1667, 0.4339], ["Si", 0.8333, 0.5, 0.4339], ["Si", 0.0, 0.8333, 0.4339], ["Si", 0.0, 0.3333, 0.4339], ["C", 1.0, 0.5, 0.4203], ["C", 0.1667, 0.8333, 0.4203], ["C", 0.0, 0.0, 0.4203], ["C", 0.1667, 0.3333, 0.4203], ["C", 0.3333, 0.6667, 0.4203], ["C", 0.3333, 0.1667, 0.4203], ["C", 0.5, 0.5, 0.4203], ["C", 0.6667, 0.8333, 0.4203], ["C", 0.5, 1.0, 0.4203], ["C", 0.6667, 0.3333, 0.4203], ["C", 0.8333, 0.6667, 0.4203], ["C", 0.8333, 0.1667, 0.4203], ["Si", 1.0, 0.5, 0.3789], ["Si", 0.1667, 0.8333, 0.3789], ["Si", 0.0, 0.0, 0.3789], ["Si", 0.1667, 0.3333, 0.3789], ["Si", 0.3333, 0.6667, 0.3789], ["Si", 0.3333, 0.1667, 0.3789], ["Si", 0.5, 0.5, 0.3789], ["Si", 0.6667, 0.8333, 0.3789], ["Si", 0.5, 1.0, 0.3789], ["Si", 0.6667, 0.3333, 0.3789], ["Si", 0.8333, 0.6667, 0.3789], ["Si", 0.8333, 0.1667, 0.3789], ["C", 0.1667, 0.6667, 0.3651], ["C", 0.3333, 0.0, 0.3651], ["C", 0.1667, 0.1667, 0.3651], ["C", 0.3333, 0.5, 0.3651], ["C", 0.5, 0.8333, 0.3651], ["C", 0.5, 0.3333, 0.3651], ["C", 0.6667, 0.6667, 0.3651], ["C", 0.8333, 0.0, 0.3651], ["C", 0.6667, 0.1667, 0.3651], ["C", 0.8333, 0.5, 0.3651], ["C", 0.0, 0.8333, 0.3651], ["C", 0.0, 0.3333, 0.3651], ["H", 0.1667, 0.6667, 0.3417], ["H", 0.3333, 0.0, 0.3417], ["H", 0.1667, 0.1667, 0.3417], ["H", 0.3333, 0.5, 0.3417], ["H", 0.5, 0.8333, 0.3417], ["H", 0.5, 0.3333, 0.3417], ["H", 0.6667, 0.6667, 0.3417], ["H", 0.8333, 0.0, 0.3417], ["H", 0.6667, 0.1667, 0.3417], ["H", 0.8333, 0.5, 0.3417], ["H", 0.0, 0.8333, 0.3417], ["H", 0.0, 0.3333, 0.3417], ["Si", 0.9994, 0.506, 0.9986], ["Si", 0.1669, 0.8379, 0.9993], ["Si", 0.0051, 0.0086, 0.9993], ["Si", 0.1697, 0.3387, 0.9986], ["Si", 0.334, 0.6697, 0.9997], ["Si", 0.3398, 0.1734, 0.0002], ["Si", 0.5055, 0.5022, 0.001], ["Si", 0.6697, 0.8389, 0.9997], ["Si", 0.5009, 0.0012, 0.9999], ["Si", 0.6677, 0.3353, 0.0007], ["Si", 0.8358, 0.6712, 0.9988], ["Si", 0.8372, 0.1721, 0.9996], ["C", 0.1669, 0.6703, 0.0131], ["C", 0.3349, 0.0035, 0.0133], ["C", 0.1713, 0.1733, 0.0131], ["C", 0.3361, 0.5028, 0.0129], ["C", 0.5008, 0.8353, 0.0137], ["C", 0.5036, 0.3365, 0.0149], ["C", 0.6698, 0.671, 0.0134], ["C", 0.8373, 0.0059, 0.0134], ["C", 0.6687, 0.1684, 0.0133], ["C", 0.834, 0.5038, 0.0133], ["C", 0.0012, 0.8386, 0.013], ["C", 0.0036, 0.3395, 0.0126], ["Si", 0.1665, 0.6673, 0.0546], ["Si", 0.3334, 0.0004, 0.0548], ["Si", 0.1673, 0.1679, 0.0547], ["Si", 0.3335, 0.5003, 0.0547], ["Si", 0.5, 0.8335, 0.0549], ["Si", 0.5006, 0.3337, 0.0556], ["Si", 0.6675, 0.6675, 0.0548], ["Si", 0.8341, 0.001, 0.0548], ["Si", 0.667, 0.1667, 0.0549], ["Si", 0.8336, 0.5009, 0.0548], ["Si", 0.0, 0.8342, 0.0546], ["Si", 0.0008, 0.3345, 0.0545], ["C", 0.1667, 0.5, 0.0687], ["C", 0.3333, 0.8333, 0.0687], ["C", 0.1667, 1.0, 0.0687], ["C", 0.3333, 0.3333, 0.0687], ["C", 0.5, 0.6667, 0.0687], ["C", 0.5, 0.1667, 0.0687], ["C", 0.6667, 0.5, 0.0687], ["C", 0.8333, 0.8333, 0.0687], ["C", 0.6667, 1.0, 0.0687], ["C", 0.8333, 0.3333, 0.0687], ["C", 0.0, 0.6667, 0.0687], ["C", 0.0, 0.1667, 0.0687], ["Si", 0.1667, 0.5, 0.1101], ["Si", 0.3333, 0.8333, 0.1101], ["Si", 0.1667, 1.0, 0.1101], ["Si", 0.3333, 0.3333, 0.1101], ["Si", 0.5, 0.6667, 0.1101], ["Si", 0.5, 0.1667, 0.1101], ["Si", 0.6667, 0.5, 0.1101], ["Si", 0.8333, 0.8333, 0.1101], ["Si", 0.6667, 1.0, 0.1101], ["Si", 0.8333, 0.3333, 0.1101], ["Si", 0.0, 0.6667, 0.1101], ["Si", 0.0, 0.1667, 0.1101], ["C", 0.1667, 0.6667, 0.1239], ["C", 0.3333, 0.0, 0.1239], ["C", 0.1667, 0.1667, 0.1239], ["C", 0.3333, 0.5, 0.1239], ["C", 0.5, 0.8333, 0.1239], ["C", 0.5, 0.3333, 0.1239], ["C", 0.6667, 0.6667, 0.1239], ["C", 0.8333, 0.0, 0.1239], ["C", 0.6667, 0.1667, 0.1239], ["C", 0.8333, 0.5, 0.1239], ["C", 0.0, 0.8333, 0.1239], ["C", 0.0, 0.3333, 0.1239], ["Si", 0.1667, 0.6667, 0.1651], ["Si", 0.3333, 0.0, 0.1651], ["Si", 0.1667, 0.1667, 0.1651], ["Si", 0.3333, 0.5, 0.1651], ["Si", 0.5, 0.8333, 0.1651], ["Si", 0.5, 0.3333, 0.1651], ["Si", 0.6667, 0.6667, 0.1651], ["Si", 0.8333, 0.0, 0.1651], ["Si", 0.6667, 0.1667, 0.1651], ["Si", 0.8333, 0.5, 0.1651], ["Si", 0.0, 0.8333, 0.1651], ["Si", 0.0, 0.3333, 0.1651], ["C", 1.0, 0.5, 0.1788], ["C", 0.1667, 0.8333, 0.1788], ["C", 0.0, 0.0, 0.1788], ["C", 0.1667, 0.3333, 0.1788], ["C", 0.3333, 0.6667, 0.1788], ["C", 0.3333, 0.1667, 0.1788], ["C", 0.5, 0.5, 0.1788], ["C", 0.6667, 0.8333, 0.1788], ["C", 0.5, 1.0, 0.1788], ["C", 0.6667, 0.3333, 0.1788], ["C", 0.8333, 0.6667, 0.1788], ["C", 0.8333, 0.1667, 0.1788], ["Si", 1.0, 0.5, 0.2202], ["Si", 0.1667, 0.8333, 0.2202], ["Si", 0.0, 0.0, 0.2202], ["Si", 0.1667, 0.3333, 0.2202], ["Si", 0.3333, 0.6667, 0.2202], ["Si", 0.3333, 0.1667, 0.2202], ["Si", 0.5, 0.5, 0.2202], ["Si", 0.6667, 0.8333, 0.2202], ["Si", 0.5, 1.0, 0.2202], ["Si", 0.6667, 0.3333, 0.2202], ["Si", 0.8333, 0.6667, 0.2202], ["Si", 0.8333, 0.1667, 0.2202], ["C", 0.1667, 0.6667, 0.234], ["C", 0.3333, 0.0, 0.234], ["C", 0.1667, 0.1667, 0.234], ["C", 0.3333, 0.5, 0.234], ["C", 0.5, 0.8333, 0.234], ["C", 0.5, 0.3333, 0.234], ["C", 0.6667, 0.6667, 0.234], ["C", 0.8333, 0.0, 0.234], ["C", 0.6667, 0.1667, 0.234], ["C", 0.8333, 0.5, 0.234], ["C", 0.0, 0.8333, 0.234], ["C", 0.0, 0.3333, 0.234], ["H", 0.1667, 0.6667, 0.2573], ["H", 0.3333, 0.0, 0.2573], ["H", 0.1667, 0.1667, 0.2573], ["H", 0.3333, 0.5, 0.2573], ["H", 0.5, 0.8333, 0.2573], ["H", 0.5, 0.3333, 0.2573], ["H", 0.6667, 0.6667, 0.2573], ["H", 0.8333, 0.0, 0.2573], ["H", 0.6667, 0.1667, 0.2573], ["H", 0.8333, 0.5, 0.2573], ["H", 0.0, 0.8333, 0.2573], ["H", 0.0, 0.3333, 0.2573], ["Zn", 0.685, 0.6978, 0.9383], ["Zn", 0.8813, 0.8556, 0.8789], ["O", 0.5083, 0.6707, 0.8048], ["Zn", 0.3674, 0.2079, 0.829], ["Zn", 0.8219, 0.3371, 0.6626], ["Zn", 0.6778, 0.5281, 0.8731], ["Zn", 0.6959, 0.3496, 0.8249], ["Zn", 0.532, 0.7305, 0.8817], ["O", 0.8181, 0.7058, 0.7541], ["Ta", 0.5227, 0.343, 0.9356], ["Zn", 0.314, 0.0828, 0.7674], ["O", 0.1973, 0.5399, 0.8084], ["Zn", 0.8398, 0.1927, 0.7133], ["Ta", 0.9886, 0.6611, 0.6626], ["Zn", 0.3081, 0.8981, 0.7194], ["O", 0.1835, 0.0197, 0.9104], ["O", 0.3004, 0.817, 0.9032], ["O", 0.0023, 0.997, 0.6358], ["O", 0.4656, 0.061, 0.748], ["O", 0.6957, 0.2143, 0.8565], ["O", 0.8555, 0.9218, 0.8035], ["Zn", 0.3484, 0.8323, 0.6614], ["Zn", 0.8142, 0.0282, 0.7734], ["Zn", 0.5266, 0.6767, 0.6594], ["Zn", 0.6647, 0.5225, 0.7073], ["O", 0.6658, 0.3257, 0.6353], ["O", 0.6718, 0.1778, 0.6877], ["O", 0.6793, 0.8407, 0.6349], ["Zn", 0.0159, 0.8593, 0.9395], ["O", 0.0115, 0.7286, 0.901], ["Zn", 0.1155, 0.2267, 0.7636], ["O", 0.1507, 0.662, 0.6824], ["Zn", 0.3459, 0.3951, 0.8739], ["O", 0.3361, 0.0328, 0.8557], ["Zn", 0.8192, 0.0051, 0.9378], ["O", 0.1595, 0.8256, 0.6347], ["O", 0.9873, 0.5035, 0.9627], ["O", 0.8544, 0.8642, 0.9186], ["Zn", 0.0027, 0.3517, 0.9417], ["O", 0.7003, 0.7097, 0.862], ["Zn", 0.471, 0.8859, 0.7633], ["O", 0.1142, 0.4043, 0.7515], ["O", 0.4867, 0.3411, 0.6911], ["O", 0.3307, 0.573, 0.8633], ["O", 0.3092, 0.7236, 0.7343], ["Zn", 0.7823, 0.8853, 0.7195], ["Ta", 0.1897, 0.8925, 0.8835], ["O", 0.2037, 0.2288, 0.849], ["O", 0.0249, 0.2078, 0.8017], ["Zn", 0.355, 0.3278, 0.6584], ["O", 0.0185, 0.0272, 0.9633], ["Ta", 0.0376, 0.0808, 0.8311], ["O", 0.4918, 0.5061, 0.6362], ["Zn", 0.1938, 0.1668, 0.939], ["O", 0.3306, 0.6635, 0.635], ["Zn", 0.0061, 0.164, 0.6614], ["O", 0.6922, 0.4908, 0.916], ["O", 0.9975, 0.3732, 0.6935], ["Zn", 0.329, 0.8322, 0.9445], ["O", 0.0056, 0.8275, 0.6838], ["O", 0.2928, 0.2424, 0.7487], ["O", 0.5189, 0.1875, 0.9156], ["O", 0.8424, 0.4011, 0.7934], ["O", 0.968, 0.0246, 0.7464], ["Zn", 0.6439, 0.1287, 0.9381], ["O", 0.5126, 0.4939, 0.965], ["O", 0.6319, 0.8569, 0.7505], ["O", 0.504, 0.8187, 0.683], ["O", 0.8923, 0.0504, 0.857], ["Zn", 0.8565, 0.3605, 0.8781], ["O", 0.5011, 0.3556, 0.8598], ["O", 0.842, 0.18, 0.9633], ["O", 0.3753, 0.8468, 0.801], ["Zn", 0.9763, 0.7508, 0.7247], ["Zn", 0.186, 0.6115, 0.8853], ["O", 0.0239, 0.7402, 0.7978], ["Zn", 0.3476, 0.3764, 0.7146], ["O", 0.5212, 0.2802, 0.7981], ["Zn", 0.886, 0.5742, 0.7718], ["O", 0.8361, 0.5236, 0.6838], ["Zn", 0.0183, 0.3908, 0.7923], ["O", 0.828, 0.5021, 0.8535], ["Zn", 0.6823, 0.2536, 0.7667], ["Ta", 0.1325, 0.5308, 0.7215], ["O", 0.5003, 0.542, 0.7402], ["Zn", 0.5451, 0.2128, 0.7143], ["Zn", 0.9814, 0.6662, 0.8366], ["O", 0.1567, 0.9228, 0.7396], ["Zn", 0.5017, 0.3885, 0.765], ["Zn", 0.834, 0.8372, 0.6607], ["O", 0.5535, 0.8587, 0.8504], ["O", 0.4964, 0.995, 0.9641], ["Zn", 0.9078, 0.5736, 0.9309], ["O", 0.8428, 0.1761, 0.6366], ["O", 0.2912, 0.5099, 0.6972], ["O", 0.1696, 0.3347, 0.636], ["O", 0.6782, 0.8464, 0.9645], ["Zn", 0.6656, 0.0011, 0.6653], ["O", 0.0444, 0.9042, 0.8526], ["O", 0.1752, 0.1754, 0.6837], ["Zn", 0.5134, 0.1807, 0.8739], ["O", 0.0052, 0.5897, 0.7364], ["Zn", 0.1307, 0.0688, 0.7189], ["O", 0.1643, 0.8396, 0.9635], ["O", 0.6949, 0.7117, 0.6921], ["O", 0.9989, 0.5089, 0.635], ["O", 0.3386, 0.164, 0.6344], ["Zn", 0.6285, 0.6867, 0.7686], ["Zn", 0.182, 0.0076, 0.6614], ["O", 0.751, 0.0954, 0.9092], ["O", 0.8404, 0.6751, 0.9628], ["Zn", 0.6882, 0.8079, 0.8278], ["Zn", 0.1806, 0.4977, 0.6596], ["O", 0.51, 0.6397, 0.9163], ["O", 0.3568, 0.1951, 0.9646], ["O", 0.654, 0.3268, 0.9648], ["O", 0.1896, 0.0499, 0.8022], ["O", 0.328, 0.6657, 0.9639], ["O", 0.7973, 0.1739, 0.7538], ["O", 0.187, 0.7332, 0.85], ["O", 0.1717, 0.3447, 0.9614], ["O", 0.8536, 0.6779, 0.634], ["Zn", 0.2225, 0.8841, 0.8148], ["Ta", 0.3578, 0.6859, 0.8246], ["Zn", 0.7034, 0.0401, 0.8689], ["Zn", 0.984, 0.8795, 0.7766], ["O", 0.8426, 0.0335, 0.6885], ["Zn", 0.4724, 0.6956, 0.7176], ["Zn", 0.3582, 0.5219, 0.9424], ["O", 0.3548, 0.3398, 0.9164], ["O", 0.5067, 0.9974, 0.6348], ["Zn", 0.5074, 0.1621, 0.658], ["O", 0.6539, 0.384, 0.7407], ["O", 0.0144, 0.448, 0.9039], ["O", 0.3444, 0.9999, 0.6827]]}, "structure_after_r2scan": {"lattice_angstrom": [[9.228, 5.328, 0.0], [-9.228, 5.328, 0.0], [0.0, 0.0, 45.745]], "sites_fractional": [["Si", 0.9983, 0.499, 0.5985], ["Si", 0.1644, 0.8302, 0.5991], ["Si", 0.9989, 0.9974, 0.5997], ["Si", 0.1662, 0.3315, 0.5993], ["Si", 0.3318, 0.6646, 0.599], ["Si", 0.3325, 0.1633, 0.5982], ["Si", 0.4997, 0.5008, 0.5993], ["Si", 0.6683, 0.8336, 0.599], ["Si", 0.5003, 0.9982, 0.5994], ["Si", 0.667, 0.3315, 0.5998], ["Si", 0.8341, 0.6655, 0.5981], ["Si", 0.8336, 0.1657, 0.6004], ["C", 0.1656, 0.6651, 0.5854], ["C", 0.3324, 0.9967, 0.5856], ["C", 0.1656, 0.1649, 0.5858], ["C", 0.332, 0.4984, 0.5854], ["C", 0.4999, 0.8315, 0.5858], ["C", 0.5, 0.3328, 0.586], ["C", 0.6672, 0.6662, 0.5856], ["C", 0.8342, 0.0002, 0.5858], ["C", 0.667, 0.165, 0.5858], ["C", 0.8323, 0.4981, 0.5852], ["C", 0.0002, 0.8329, 0.5851], ["C", 0.9999, 0.3326, 0.5862], ["Si", 0.1664, 0.6664, 0.544], ["Si", 0.3331, 0.9991, 0.5442], ["Si", 0.1662, 0.1663, 0.5442], ["Si", 0.3329, 0.4995, 0.5441], ["Si", 0.5, 0.8331, 0.5443], ["Si", 0.5002, 0.3334, 0.5444], ["Si", 0.6666, 0.6665, 0.5441], ["Si", 0.8335, 0.0002, 0.5444], ["Si", 0.6668, 0.1662, 0.5445], ["Si", 0.833, 0.4994, 0.544], ["Si", 0.0002, 0.8336, 0.544], ["Si", 0.9999, 0.3331, 0.5444], ["C", 0.1667, 0.5, 0.5304], ["C", 0.3333, 0.8333, 0.5304], ["C", 0.1667, 1.0, 0.5304], ["C", 0.3333, 0.3333, 0.5304], ["C", 0.5, 0.6667, 0.5304], ["C", 0.5, 0.1667, 0.5304], ["C", 0.6667, 0.5, 0.5304], ["C", 0.8333, 0.8333, 0.5304], ["C", 0.6667, 1.0, 0.5304], ["C", 0.8333, 0.3333, 0.5304], ["C", 0.0, 0.6667, 0.5304], ["C", 0.0, 0.1667, 0.5304], ["Si", 0.1667, 0.5, 0.489], ["Si", 0.3333, 0.8333, 0.489], ["Si", 0.1667, 1.0, 0.489], ["Si", 0.3333, 0.3333, 0.489], ["Si", 0.5, 0.6667, 0.489], ["Si", 0.5, 0.1667, 0.489], ["Si", 0.6667, 0.5, 0.489], ["Si", 0.8333, 0.8333, 0.489], ["Si", 0.6667, 1.0, 0.489], ["Si", 0.8333, 0.3333, 0.489], ["Si", 0.0, 0.6667, 0.489], ["Si", 0.0, 0.1667, 0.489], ["C", 0.1667, 0.6667, 0.4752], ["C", 0.3333, 0.0, 0.4752], ["C", 0.1667, 0.1667, 0.4752], ["C", 0.3333, 0.5, 0.4752], ["C", 0.5, 0.8333, 0.4752], ["C", 0.5, 0.3333, 0.4752], ["C", 0.6667, 0.6667, 0.4752], ["C", 0.8333, 0.0, 0.4752], ["C", 0.6667, 0.1667, 0.4752], ["C", 0.8333, 0.5, 0.4752], ["C", 0.0, 0.8333, 0.4752], ["C", 0.0, 0.3333, 0.4752], ["Si", 0.1667, 0.6667, 0.4339], ["Si", 0.3333, 0.0, 0.4339], ["Si", 0.1667, 0.1667, 0.4339], ["Si", 0.3333, 0.5, 0.4339], ["Si", 0.5, 0.8333, 0.4339], ["Si", 0.5, 0.3333, 0.4339], ["Si", 0.6667, 0.6667, 0.4339], ["Si", 0.8333, 0.0, 0.4339], ["Si", 0.6667, 0.1667, 0.4339], ["Si", 0.8333, 0.5, 0.4339], ["Si", 0.0, 0.8333, 0.4339], ["Si", 0.0, 0.3333, 0.4339], ["C", 1.0, 0.5, 0.4203], ["C", 0.1667, 0.8333, 0.4203], ["C", 0.0, 0.0, 0.4203], ["C", 0.1667, 0.3333, 0.4203], ["C", 0.3333, 0.6667, 0.4203], ["C", 0.3333, 0.1667, 0.4203], ["C", 0.5, 0.5, 0.4203], ["C", 0.6667, 0.8333, 0.4203], ["C", 0.5, 1.0, 0.4203], ["C", 0.6667, 0.3333, 0.4203], ["C", 0.8333, 0.6667, 0.4203], ["C", 0.8333, 0.1667, 0.4203], ["Si", 1.0, 0.5, 0.3789], ["Si", 0.1667, 0.8333, 0.3789], ["Si", 0.0, 0.0, 0.3789], ["Si", 0.1667, 0.3333, 0.3789], ["Si", 0.3333, 0.6667, 0.3789], ["Si", 0.3333, 0.1667, 0.3789], ["Si", 0.5, 0.5, 0.3789], ["Si", 0.6667, 0.8333, 0.3789], ["Si", 0.5, 1.0, 0.3789], ["Si", 0.6667, 0.3333, 0.3789], ["Si", 0.8333, 0.6667, 0.3789], ["Si", 0.8333, 0.1667, 0.3789], ["C", 0.1667, 0.6667, 0.3651], ["C", 0.3333, 0.0, 0.3651], ["C", 0.1667, 0.1667, 0.3651], ["C", 0.3333, 0.5, 0.3651], ["C", 0.5, 0.8333, 0.3651], ["C", 0.5, 0.3333, 0.3651], ["C", 0.6667, 0.6667, 0.3651], ["C", 0.8333, 0.0, 0.3651], ["C", 0.6667, 0.1667, 0.3651], ["C", 0.8333, 0.5, 0.3651], ["C", 0.0, 0.8333, 0.3651], ["C", 0.0, 0.3333, 0.3651], ["H", 0.1667, 0.6667, 0.3417], ["H", 0.3333, 0.0, 0.3417], ["H", 0.1667, 0.1667, 0.3417], ["H", 0.3333, 0.5, 0.3417], ["H", 0.5, 0.8333, 0.3417], ["H", 0.5, 0.3333, 0.3417], ["H", 0.6667, 0.6667, 0.3417], ["H", 0.8333, 0.0, 0.3417], ["H", 0.6667, 0.1667, 0.3417], ["H", 0.8333, 0.5, 0.3417], ["H", 0.0, 0.8333, 0.3417], ["H", 0.0, 0.3333, 0.3417], ["Si", 0.9968, 0.5024, 0.9987], ["Si", 0.1641, 0.8343, 0.9996], ["Si", 0.0022, 0.0051, 0.9995], ["Si", 0.1675, 0.3352, 0.999], ["Si", 0.3316, 0.6661, 0.0002], ["Si", 0.3369, 0.1693, 0.0008], ["Si", 0.5025, 0.4984, 0.0011], ["Si", 0.667, 0.8362, 0.9999], ["Si", 0.4977, 0.9972, 0.9999], ["Si", 0.6646, 0.3316, 0.0007], ["Si", 0.8326, 0.6677, 0.9995], ["Si", 0.8336, 0.1678, 0.9995], ["C", 0.1645, 0.6671, 0.0132], ["C", 0.3324, 0.0001, 0.0135], ["C", 0.1687, 0.1697, 0.0132], ["C", 0.3341, 0.4996, 0.0131], ["C", 0.4988, 0.8325, 0.0139], ["C", 0.5012, 0.3334, 0.015], ["C", 0.6668, 0.668, 0.0135], ["C", 0.835, 0.003, 0.0134], ["C", 0.6662, 0.1653, 0.0132], ["C", 0.8316, 0.5005, 0.0133], ["C", 0.9987, 0.8356, 0.0131], ["C", 0.0007, 0.3359, 0.0124], ["Si", 0.1659, 0.6666, 0.0546], ["Si", 0.333, 0.9997, 0.0548], ["Si", 0.1669, 0.1673, 0.0548], ["Si", 0.3333, 0.4997, 0.0548], ["Si", 0.4996, 0.8331, 0.0549], ["Si", 0.5003, 0.3332, 0.0556], ["Si", 0.6668, 0.6669, 0.0549], ["Si", 0.8337, 0.0006, 0.0548], ["Si", 0.6665, 0.166, 0.0548], ["Si", 0.8331, 0.5002, 0.0548], ["Si", 0.9996, 0.8338, 0.0547], ["Si", 0.0003, 0.3339, 0.0544], ["C", 0.1667, 0.5, 0.0687], ["C", 0.3333, 0.8333, 0.0687], ["C", 0.1667, 1.0, 0.0687], ["C", 0.3333, 0.3333, 0.0687], ["C", 0.5, 0.6667, 0.0687], ["C", 0.5, 0.1667, 0.0687], ["C", 0.6667, 0.5, 0.0687], ["C", 0.8333, 0.8333, 0.0687], ["C", 0.6667, 1.0, 0.0687], ["C", 0.8333, 0.3333, 0.0687], ["C", 0.0, 0.6667, 0.0687], ["C", 0.0, 0.1667, 0.0687], ["Si", 0.1667, 0.5, 0.1101], ["Si", 0.3333, 0.8333, 0.1101], ["Si", 0.1667, 1.0, 0.1101], ["Si", 0.3333, 0.3333, 0.1101], ["Si", 0.5, 0.6667, 0.1101], ["Si", 0.5, 0.1667, 0.1101], ["Si", 0.6667, 0.5, 0.1101], ["Si", 0.8333, 0.8333, 0.1101], ["Si", 0.6667, 1.0, 0.1101], ["Si", 0.8333, 0.3333, 0.1101], ["Si", 0.0, 0.6667, 0.1101], ["Si", 0.0, 0.1667, 0.1101], ["C", 0.1667, 0.6667, 0.1239], ["C", 0.3333, 0.0, 0.1239], ["C", 0.1667, 0.1667, 0.1239], ["C", 0.3333, 0.5, 0.1239], ["C", 0.5, 0.8333, 0.1239], ["C", 0.5, 0.3333, 0.1239], ["C", 0.6667, 0.6667, 0.1239], ["C", 0.8333, 0.0, 0.1239], ["C", 0.6667, 0.1667, 0.1239], ["C", 0.8333, 0.5, 0.1239], ["C", 0.0, 0.8333, 0.1239], ["C", 0.0, 0.3333, 0.1239], ["Si", 0.1667, 0.6667, 0.1651], ["Si", 0.3333, 0.0, 0.1651], ["Si", 0.1667, 0.1667, 0.1651], ["Si", 0.3333, 0.5, 0.1651], ["Si", 0.5, 0.8333, 0.1651], ["Si", 0.5, 0.3333, 0.1651], ["Si", 0.6667, 0.6667, 0.1651], ["Si", 0.8333, 0.0, 0.1651], ["Si", 0.6667, 0.1667, 0.1651], ["Si", 0.8333, 0.5, 0.1651], ["Si", 0.0, 0.8333, 0.1651], ["Si", 0.0, 0.3333, 0.1651], ["C", 1.0, 0.5, 0.1788], ["C", 0.1667, 0.8333, 0.1788], ["C", 0.0, 0.0, 0.1788], ["C", 0.1667, 0.3333, 0.1788], ["C", 0.3333, 0.6667, 0.1788], ["C", 0.3333, 0.1667, 0.1788], ["C", 0.5, 0.5, 0.1788], ["C", 0.6667, 0.8333, 0.1788], ["C", 0.5, 1.0, 0.1788], ["C", 0.6667, 0.3333, 0.1788], ["C", 0.8333, 0.6667, 0.1788], ["C", 0.8333, 0.1667, 0.1788], ["Si", 1.0, 0.5, 0.2202], ["Si", 0.1667, 0.8333, 0.2202], ["Si", 0.0, 0.0, 0.2202], ["Si", 0.1667, 0.3333, 0.2202], ["Si", 0.3333, 0.6667, 0.2202], ["Si", 0.3333, 0.1667, 0.2202], ["Si", 0.5, 0.5, 0.2202], ["Si", 0.6667, 0.8333, 0.2202], ["Si", 0.5, 1.0, 0.2202], ["Si", 0.6667, 0.3333, 0.2202], ["Si", 0.8333, 0.6667, 0.2202], ["Si", 0.8333, 0.1667, 0.2202], ["C", 0.1667, 0.6667, 0.234], ["C", 0.3333, 0.0, 0.234], ["C", 0.1667, 0.1667, 0.234], ["C", 0.3333, 0.5, 0.234], ["C", 0.5, 0.8333, 0.234], ["C", 0.5, 0.3333, 0.234], ["C", 0.6667, 0.6667, 0.234], ["C", 0.8333, 0.0, 0.234], ["C", 0.6667, 0.1667, 0.234], ["C", 0.8333, 0.5, 0.234], ["C", 0.0, 0.8333, 0.234], ["C", 0.0, 0.3333, 0.234], ["H", 0.1667, 0.6667, 0.2573], ["H", 0.3333, 0.0, 0.2573], ["H", 0.1667, 0.1667, 0.2573], ["H", 0.3333, 0.5, 0.2573], ["H", 0.5, 0.8333, 0.2573], ["H", 0.5, 0.3333, 0.2573], ["H", 0.6667, 0.6667, 0.2573], ["H", 0.8333, 0.0, 0.2573], ["H", 0.6667, 0.1667, 0.2573], ["H", 0.8333, 0.5, 0.2573], ["H", 0.0, 0.8333, 0.2573], ["H", 0.0, 0.3333, 0.2573], ["Zn", 0.6734, 0.6891, 0.94], ["Zn", 0.861, 0.7865, 0.8819], ["O", 0.4919, 0.6128, 0.8043], ["Zn", 0.3507, 0.1715, 0.826], ["Zn", 0.8142, 0.3184, 0.6624], ["Zn", 0.6587, 0.4742, 0.8722], ["Zn", 0.6814, 0.2996, 0.8248], ["Zn", 0.5185, 0.6828, 0.8807], ["O", 0.7881, 0.6359, 0.7577], ["Ta", 0.5117, 0.3291, 0.9357], ["Zn", 0.2658, 0.0116, 0.7646], ["O", 0.1814, 0.4934, 0.8086], ["Zn", 0.8109, 0.1584, 0.7128], ["Ta", 0.9794, 0.6521, 0.6627], ["Zn", 0.2537, 0.8254, 0.7185], ["O", 0.1734, 0.9951, 0.9107], ["O", 0.2762, 0.7832, 0.9046], ["O", 0.9986, 0.993, 0.6358], ["O", 0.4105, 0.9803, 0.7467], ["O", 0.6657, 0.1626, 0.8557], ["O", 0.8383, 0.8768, 0.8041], ["Zn", 0.3461, 0.8292, 0.6613], ["Zn", 0.7922, 0.9855, 0.7741], ["Zn", 0.5255, 0.6685, 0.6594], ["Zn", 0.6241, 0.4738, 0.705], ["O", 0.6709, 0.3283, 0.6353], ["O", 0.6546, 0.1529, 0.686], ["O", 0.6735, 0.8356, 0.6351], ["Zn", 0.0048, 0.8491, 0.9408], ["O", 0.9845, 0.7024, 0.9015], ["Zn", 0.0899, 0.1663, 0.7616], ["O", 0.1344, 0.6439, 0.6842], ["Zn", 0.3199, 0.3485, 0.8727], ["O", 0.3158, 0.9925, 0.8557], ["Zn", 0.8133, 0.998, 0.937], ["O", 0.1554, 0.8195, 0.6356], ["O", 0.982, 0.4963, 0.9626], ["O", 0.8427, 0.8524, 0.9186], ["Zn", 0.0019, 0.3443, 0.9425], ["O", 0.6834, 0.6595, 0.8621], ["Zn", 0.4416, 0.8302, 0.763], ["O", 0.0903, 0.347, 0.75], ["O", 0.4603, 0.3104, 0.685], ["O", 0.3155, 0.535, 0.8634], ["O", 0.2808, 0.6638, 0.7353], ["Zn", 0.7408, 0.854, 0.7185], ["Ta", 0.1724, 0.8614, 0.8842], ["O", 0.1855, 0.1948, 0.8462], ["O", 0.9988, 0.154, 0.7989], ["Zn", 0.3436, 0.331, 0.6545], ["O", 0.0132, 0.0206, 0.9632], ["Ta", 0.0134, 0.0369, 0.8321], ["O", 0.4935, 0.5061, 0.6351], ["Zn", 0.1876, 0.1489, 0.9389], ["O", 0.3271, 0.6618, 0.635], ["Zn", 0.9954, 0.1547, 0.6627], ["O", 0.6795, 0.4785, 0.9161], ["O", 0.9732, 0.3346, 0.6916], ["Zn", 0.3207, 0.8212, 0.9453], ["O", 0.9912, 0.8156, 0.6836], ["O", 0.267, 0.1854, 0.7475], ["O", 0.5142, 0.1767, 0.9156], ["O", 0.8318, 0.3538, 0.7937], ["O", 0.9292, 0.9667, 0.7456], ["Zn", 0.6406, 0.1209, 0.9387], ["O", 0.5075, 0.4858, 0.9649], ["O", 0.6041, 0.8029, 0.752], ["O", 0.4882, 0.7959, 0.6845], ["O", 0.8754, 0.0328, 0.8557], ["Zn", 0.8323, 0.2902, 0.8811], ["O", 0.4764, 0.3116, 0.8589], ["O", 0.8356, 0.1719, 0.9628], ["O", 0.357, 0.797, 0.8024], ["Zn", 0.9165, 0.6692, 0.7236], ["Zn", 0.1702, 0.5754, 0.8854], ["O", 0.0089, 0.7014, 0.8009], ["Zn", 0.3055, 0.3071, 0.7114], ["O", 0.5163, 0.2495, 0.7974], ["Zn", 0.8923, 0.538, 0.7757], ["O", 0.8288, 0.5199, 0.6863], ["Zn", 0.0061, 0.3396, 0.7928], ["O", 0.8099, 0.4453, 0.8551], ["Zn", 0.6764, 0.232, 0.7648], ["Ta", 0.1089, 0.4791, 0.7217], ["O", 0.4745, 0.4859, 0.7366], ["Zn", 0.4944, 0.1235, 0.7136], ["Zn", 0.9612, 0.6083, 0.8381], ["O", 0.1001, 0.8481, 0.7392], ["Zn", 0.4695, 0.3253, 0.7621], ["Zn", 0.8276, 0.8314, 0.6612], ["O", 0.5414, 0.8115, 0.849], ["O", 0.4903, 0.9878, 0.9641], ["Zn", 0.8855, 0.5571, 0.9334], ["O", 0.8397, 0.1684, 0.6365], ["O", 0.2662, 0.4682, 0.695], ["O", 0.1671, 0.3292, 0.636], ["O", 0.6751, 0.844, 0.9647], ["Zn", 0.6502, 0.9847, 0.6635], ["O", 0.0242, 0.8763, 0.8539], ["O", 0.1459, 0.1409, 0.6869], ["Zn", 0.4909, 0.1417, 0.8742], ["O", 0.9774, 0.5289, 0.7376], ["Zn", 0.071, 0.9878, 0.7154], ["O", 0.1584, 0.8339, 0.9638], ["O", 0.676, 0.6823, 0.6921], ["O", 0.9959, 0.5047, 0.6353], ["O", 0.3309, 0.1578, 0.6342], ["Zn", 0.6007, 0.6264, 0.7662], ["Zn", 0.1807, 0.0026, 0.6609], ["O", 0.7437, 0.0894, 0.9072], ["O", 0.8335, 0.6695, 0.9633], ["Zn", 0.6734, 0.7534, 0.8271], ["Zn", 0.1773, 0.4975, 0.6583], ["O", 0.4985, 0.6339, 0.9185], ["O", 0.352, 0.1868, 0.9649], ["O", 0.6494, 0.3207, 0.9647], ["O", 0.1792, 0.0066, 0.8023], ["O", 0.3229, 0.6583, 0.9645], ["O", 0.7569, 0.1173, 0.7525], ["O", 0.16, 0.6958, 0.8525], ["O", 0.1693, 0.3389, 0.9619], ["O", 0.8473, 0.6689, 0.634], ["Zn", 0.2102, 0.8443, 0.8171], ["Ta", 0.3482, 0.637, 0.8238], ["Zn", 0.6796, 0.9939, 0.868], ["Zn", 0.952, 0.823, 0.7763], ["O", 0.821, 0.0029, 0.6875], ["Zn", 0.4428, 0.6437, 0.7156], ["Zn", 0.347, 0.5098, 0.9434], ["O", 0.3429, 0.3208, 0.9158], ["O", 0.4985, 0.9968, 0.6354], ["Zn", 0.5054, 0.1776, 0.6583], ["O", 0.6037, 0.3069, 0.7353], ["O", 0.0069, 0.4073, 0.9027], ["O", 0.3263, 0.9764, 0.6863]]}, "definitions": "The barrier for holes is the channel's valence edge less the insulator's, and that for electrons is the insulator's conduction edge less the channel's. By our own rule, the glass's valence edge passes over one filled level for every 20 anions, which in oxides usually puts it 0.2 to 0.7 eV under the highest, and with nitrogen can put it further. Its conduction edge passes over up to as many empty levels that are spread over fewer than ten atoms.", "run_times": ["r²SCAN and HSE06 on the channel's crystal (8 atoms): 8 s on 16 vCPUs (Intel Xeon).", "melt, quench and vibrations of the glass with PET-MAD, 6 runs (131 atoms): 2,982 to 3,126 s each on 4 vCPUs (AMD EPYC).", "r²SCAN relaxation of the glass in the DFT code, 6 runs (131 atoms): 144 to 1,215 s each on 16 vCPUs (AMD EPYC, Intel Xeon).", "levels of the glass in the DFT code, once with HSE06 and twice with dielectric-dependent PBE0, 6 runs (131 atoms): 438 to 1,562 s each on 16 vCPUs (AMD EPYC, Intel Xeon).", "melt and quench of the insulator on the channel with PET-MAD, 10 runs (303 atoms): 1,312 to 2,355 s each on 16 vCPUs (AMD EPYC).", "r²SCAN relaxation of the stack in the DFT code, 10 runs (399 atoms): 223 to 503 s each on 16 vCPUs (AMD EPYC, Intel Xeon)."]}